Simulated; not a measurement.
{"formula": "In6Al7", "space_group": "R-3m", "property": "optical response and colour of a metal", "method": {"name": "r²SCAN", "program": "dft", "known_error": "In our tests on 21 metals, its reflectance near 633 nm missed the measured one by 4 percentage points in the median, but by 19 to 28 in copper, TiN and AuAl₂, and in an earlier test by 38 in VN."}, "notes": ["The spectrum is that of independent particles, without local fields or spin–orbit coupling. The free electrons' damping isn't calculated, but taken as 0.1 eV. The transitions between bands are smeared by 0.1 eV, and their lifetimes, which would smooth peaks and dips, are left out.", "A reflectance is a flat surface's at normal incidence, and the colour is that of its mirror reflection in daylight. They and ε are means over polarisations. The film is free-standing and has that mean ε, and the sunlight is AM1.5G. The sphere is far smaller than the wavelength, and a value for a range is a mean over photon energy.", "The lowest plasmon is taken as the first energy at which ε₁ rises through zero with an ε₂ under 2, or under 5 if that zero is sharp. The strongest peak of energy loss can lie far higher. Over 8 eV ε₁ often grazes zero, so the plasmon can be many eV wide, and another zero could have counted. Its energy hasn't been tested against measurement."], "values": {"unscreened_plasma_energy_of_free_electrons_eV": 9.0, "least_unscreened_plasma_energy_over_polarisations_eV": 8.76, "polarisation_of_plasmon_and_onset": "none, as they are those of the mean ε", "lowest_plasmon_eV": 12.66, "interband_onset_eV": null, "reflectance_percent": {"450 nm": 93, "550 nm": 94, "633 nm": 93, "650 nm": 93}, "permittivity_at_633_nm": {"ε1": -52, "ε2": 14}, "interband_ε2": {"0.5 eV": 305, "0.75 eV": 147, "1 eV": 70, "1.25 eV": 43, "1.5 eV": 26, "2 eV": 12, "3 eV": 3.6, "5 eV": 0.74}, "plasmonic_quality_−ε1/ε2_at_633_nm": 3.8, "colour_CIELAB": {"L*": 97, "a*": 0, "b*": 0, "C*": 0}, "sunlight_absorbed_by_an_opaque_piece_percent": 7, "daylight_through_a_10_nm_film_percent": 11, "width_of_hyperbolic_range_eV": 0.0, "absorption_of_a_small_sphere_in_water_um2_per_um3": {"400 to 700 nm": 2.1, "700 to 1350 nm": 0.53}, "mean_interband_ε2_from_800_to_2500_nm": 98}, "structure": {"cell": {"a": 5.594, "c": 30.057}, "sites": [["In", "6c", 0, 0, 0.1658], ["In", "6c", 0, 0, 0.3429], ["In", "6c", 0, 0, 0.4494], ["Al", "3a", 0, 0, 0], ["Al", "18h", 0.1665, 0.8335, 0.744]], "relaxed_in": "r²SCAN", "starting_structure": "a calculated one from the Alexandria database"}, "ground_state": {"method": "r²SCAN", "program": "dft", "energy_above_hull_meV_per_atom": 138, "magnetic_order": "none"}, "notes_on_the_results": {"notes": ["The free electrons' plasma energy is 9.00 eV (9.1 across c and 8.8 along c). With the transitions between bands, the lowest plasmon lies at 12.66 eV, where the mean ε₁ rises through zero and ε₂, with the free electrons' part, is 0.05.", "The mean ε₂ of the transitions between bands is already over 1 at 0.3 eV, the lowest energy that is looked at, so no onset is given. But it falls under 1 higher up. Counting only energies below 5 eV, it stays there longest from 4.55 eV, and that stretch lasts up to 19 eV, as far as is looked. A clear window, in which it stays under 1 just above the plasmon, is looked for only where the plasmon lies under 5 eV.", "The absorption of a small sphere of it in water has no strong, clear peak between 0.5 and 5 eV, but rises to 30 μm² per μm³ by 5 eV. The sphere's plasmon needs ε₁ near −3.5 and a small ε₂."]}, "run_times": {"this_property": ["r²SCAN single point with independent-particle optics (13 atoms, 256 k-points, 132 bands, k·p interpolation between the k-points): 3.3 min on 4 vCPUs (Intel Xeon)."]}}